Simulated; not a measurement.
{"formula": "VW5Al2", "space_group": "P-4m2", "property": "electric field gradients and quadrupole couplings", "method": {"name": "r²SCAN", "program": "dft", "known_error": "In our tests on 74 crystals, 83 quadrupole couplings of various elements lay typically 10% from the measured ones, and within 25% four times in five, though small ones can be far off."}, "notes": ["The gradients are for atoms at rest. Vzz is the tensor's principal value of largest size. A coupling is the size of eQVzz/h, for the isotope's tabulated quadrupole moment Q (Stone, IAEA, INDC(NDS)-0833, 2021). A site's number counts its element's sites in the structure's order.", "Spin–orbit coupling is left out, which can move the gradients at and beside W. In our tests it moved some heavy elements' by next to nothing, and Bi's in Bi₂Se₃ by over half.", "We haven't compared a gradient at W1 and W2 with measurement, so the known error doesn't cover it."], "caution": "Some of these results are doubtful; see the notes after them.", "values": {"sites": {"V": {"Vzz_1e21_V_per_m2": -0.1, "asymmetry": 0.0, "isotope": "51V", "quadrupole_coupling_size_MHz": 0.121, "highest_NQR_line_MHz": 0.026}, "W1": {"Vzz_1e21_V_per_m2": 21.0, "asymmetry": 0.0}, "W2": {"Vzz_1e21_V_per_m2": 7.47, "asymmetry": 0.65}, "Al": {"Vzz_1e21_V_per_m2": -0.52, "asymmetry": 0.84, "Vzz_axis": "along c", "isotope": "27Al", "quadrupole_coupling_size_MHz": 1.83, "highest_NQR_line_MHz": 0.495}}}, "structure": {"cell": {"a": 4.97, "c": 4.877}, "sites": [["V", "1a", 0, 0, 0], ["W", "1d", 0, 0, 0.5], ["W", "4k", 0.2495, 0.5, 0.2526], ["Al", "2g", 0, 0.5, 0.7568]], "relaxed_in": "r²SCAN", "starting_structure": "a calculated one from the Open Quantum Materials Database"}, "ground_state": {"method": "r²SCAN", "program": "dft", "energy_above_hull_meV_per_atom": 0, "magnetic_order": "none"}, "notes_on_the_results": {"notes": ["By Löwdin's projections, Al's p orbital along the axis of Vzz holds 0.88 electrons, and the two across it 0.87 each on average. These counts move charge from anions to cations, so they compare only between sites with like neighbours, and to about 0.03 electron. In our tests an imbalance of under 0.2 electron followed the gradient poorly.", "At V, W1 and W2, a coarser mesh of k-points may change the gradient by up to a quarter, or by 0.04 × 10²¹ V/m² where it is small.", "Where the asymmetry is near 1, Vzz's sign and axis say little."]}, "run_times": {"this_property": ["r²SCAN single point with electric field gradients (8 atoms, 3,168 k-points): 19 s on 16 vCPUs (AMD EPYC).", "r²SCAN single point with electric field gradients (8 atoms, 1,458 k-points): 37 s on 4 vCPUs (AMD EPYC).", "r²SCAN single point (8 atoms, 686 k-points): 29 s on 4 vCPUs (AMD EPYC).", "Together these used 9.5 vCPU-minutes."]}}